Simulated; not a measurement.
{"material": "amorphous SiO₂/largely crystalline HfO₂ with an oxide layer of 75% P and 25% Nb", "family": "dipole layers between amorphous silica and largely crystalline hafnia", "design": {"dopant": "Nb", "codopant": "P", "share": 75}, "added_cations_1e14_per_cm2": {"Nb": 1.81, "P": 5.44}, "method": "Learned potentials made this structure. NEP89 quenched the two films, and PET-MAD relaxed them, and then, with every mass set to 25 u, melted the middle of the stack at 5000 K, held it at 3200 K for 4.5 ps, cooled it to 1400 K in 9 ps and then to 100 K, and relaxed it. r²SCAN at 500 eV (PAW, Γ point, dipole correction) then relaxed it for up to 12 steps, towards 0.12 eV/Å. Atoms tagged 0 stayed where the potentials put them, and those tagged 2 moved as one body. The undoped stacks' and crystalline oxides' values were calculated beforehand in the DFT code, with the same PAW files. A threshold shift is the vacuum step of a blank, which is the same stack with a layer of HfO₂, less this stack's. Each film's order is measured by the strongest Bragg peak of its outermost 12 cations, which is 1 in a perfect crystal. With only that many atoms, even a glass has a sizeable peak by chance. They are mostly atoms that are held during the melt, so either film can be less ordered nearer the layer. A cell counts only if a chain of bonds to oxygen joins the silica to the hafnia. By our own rule, a bond is within 1.25 times the sum of two covalent radii, or 3.1 Å for Ag, Cd, Hg, Tl, Pb, Bi and Po. This test wasn't applied to the blank's cells, or to those of the check against measurements. In trials with P alone, no chain of bonds joined the silica to the hafnia in 3 of 16 cells. The shift of such a cell is that of two separate faces with the oxide between them, and not of a bonded gate stack.", "check_against_measurements": "This method missed its check: for six elements, differences between mean shifts were 0.32 V off, where 0.25 was allowed and predicting no change gives 0.44. That supports a large change's direction, and not its size. The other quantities are unchecked. No measured shift was compared for Nb. No measured shift was compared for P.", "limits": "There is no silicon channel, gate metal or fixed charge, and the layer was put at the interface by hand. The potentials have no explicit long-range electrostatics. PET-MAD's energies favour large dipoles more than r²SCAN's do, so it probably exaggerates differences between layers. The slab's free faces can set its gap. The melt's height is fixed by an assumed volume for each oxide, which the added thickness mostly repeats.", "zero_of_the_shifts": "The blank only adds HfO₂ to HfO₂, which should shift nothing, yet its vacuum step lies 0.26 ± 0.05 V from that of the stack with no layer, for an unknown cause. So the zero of these shifts is unsure by about that much, and those from the blank were mostly more negative than the measured ones.", "threshold_shift_of_all_cells_V": {"mean": -0.595, "standard_error": 0.086, "cells": 114, "mean_from_the_stack_with_no_layer": -0.318}, "r2SCAN": {"vacuum_step_hafnia_less_silica_eV": -0.516, "slab_gap_eV": 3.489, "highest_filled_state_shares": {"O": 0.96, "Si": 0.0, "Hf": 0.04, "P": 0.0, "Nb": 0.0}, "lowest_empty_state_shares": {"O": 0.33, "Si": 0.01, "Hf": 0.07, "P": 0.0, "Nb": 0.59}, "threshold_shift_V": -1.173, "largest_force_left_eV_per_angstrom": 0.098, "dopants": {"Nb": {"effective_coordination_number": 4.7, "oxygen_bond_angstrom": 1.927, "share_of_its_oxygens_on_Si": 0.09, "share_of_its_oxygens_on_Hf": 0.73}, "P": {"effective_coordination_number": 3.89, "oxygen_bond_angstrom": 1.534, "share_of_its_oxygens_on_Si": 0.14, "share_of_its_oxygens_on_Hf": 0.57}}, "strongest_Bragg_peak_of_the_outermost": {"Hf": 1.0, "Si": 0.47}, "fewest_bonds_to_cut_to_part_the_films": 4, "Si_O_Si_bridges": 46, "oxygens_on_one_Si": 4, "O_O_bonds": 0}, "structure_from_the_learned_potentials": {"cell_angstrom": [10.5, 10.5, 30.0], "elements": "O O O O O O O O O Si O O Si Si O Si Si Si O O O O O O O Si O O O O O Si O O O O O O O O O O Si Si Si O Si O O O Si O O O Si Si O O Si Si Si O Si O Si Si O O Si O Si Si O Hf O O O O O O O Hf Hf O O O Hf Hf O Hf O O O Hf Hf O Hf O O O Hf O O O O O O Hf O O O O Hf O O Hf O Hf Hf O O O O Hf O Hf O O O O O Hf O Hf Hf O Hf Hf O Hf O Hf O O P O O O O O O O O O P P O P O Nb O O O O O O O P Nb O P O", "tags": "1001000100101011101011011101100011011110001100100000001011101111101100002221211212211121211222111111121212112122211111221221121112222212212221221111111111111111111111111111", "positions_angstrom": [[2.535, 2.652, 10.13], [7.977, 2.748, 6.746], [0.426, 9.484, 7.329], [2.683, 9.772, 12.462], [2.584, 2.646, 5.619], [4.185, 0.449, 6.08], [9.515, 9.741, 5.142], [1.531, 5.697, 9.653], [2.039, 4.202, 7.645], [7.746, 1.691, 7.942], [0.042, 9.638, 12.235], [6.371, 1.012, 7.485], [2.555, 1.214, 9.379], [0.568, 9.525, 5.702], [2.65, 4.139, 16.557], [5.285, 5.156, 9.609], [1.678, 6.035, 11.207], [9.56, 9.828, 8.116], [6.396, 10.187, 10.129], [1.297, 8.131, 5.205], [8.672, 6.279, 9.889], [4.066, 0.669, 9.559], [8.597, 4.931, 5.505], [8.51, 8.218, 11.584], [7.497, 2.095, 9.486], [3.281, 3.497, 11.304], [0.085, 3.268, 6.117], [7.03, 4.385, 15.685], [5.513, 6.447, 10.626], [8.351, 9.051, 7.361], [9.152, 0.88, 7.946], [5.559, 10.349, 6.738], [3.87, 2.617, 12.562], [2.969, 6.929, 11.584], [2.138, 6.81, 7.38], [1.529, 0.316, 10.308], [9.765, 8.839, 9.472], [6.213, 1.76, 11.692], [0.29, 6.896, 11.361], [9.245, 4.48, 8.089], [2.243, 1.184, 7.771], [7.773, 6.522, 7.456], [9.504, 7.54, 10.495], [4.02, 9.485, 13.315], [9.147, 3.828, 6.58], [1.614, 5.299, 5.322], [5.236, 1.828, 12.946], [8.038, 7.598, 5.119], [1.598, 0.23, 5.369], [6.657, 4.666, 8.716], [1.607, 3.85, 6.127], [4.051, 5.562, 8.639], [10.165, 6.702, 6.485], [6.602, 9.758, 5.598], [7.16, 1.02, 10.649], [1.216, 6.734, 6.045], [1.127, 1.365, 12.784], [4.903, 8.323, 12.593], [4.968, 9.838, 9.461], [2.69, 1.112, 6.202], [4.439, 7.514, 11.25], [2.171, 4.583, 11.846], [8.912, 9.675, 12.14], [4.173, 8.647, 10.152], [1.355, 10.498, 11.896], [8.066, 5.465, 8.636], [4.665, 4.038, 10.61], [8.556, 0.477, 11.239], [8.619, 6.443, 6.083], [5.19, 9.317, 7.97], [2.451, 5.576, 8.393], [8.099, 9.102, 5.749], [5.494, 3.969, 23.064], [4.024, 7.469, 24.451], [2.728, 2.222, 24.826], [9.952, 9.777, 17.01], [5.17, 9.219, 24.876], [6.706, 5.746, 21.194], [9.523, 8.904, 20.925], [8.023, 3.97, 22.874], [6.815, 3.946, 19.245], [6.61, 5.719, 23.354], [1.359, 2.222, 23.351], [6.782, 2.244, 21.204], [9.053, 4.054, 17.336], [5.415, 0.044, 18.462], [1.361, 9.221, 23.349], [7.075, 9.215, 18.232], [10.422, 2.219, 24.878], [8.617, 0.267, 20.867], [0.638, 5.926, 16.792], [2.729, 9.224, 24.823], [2.727, 5.725, 24.825], [4.024, 0.469, 24.454], [2.485, 4.103, 20.673], [9.283, 2.246, 20.696], [8.218, 3.851, 20.739], [9.318, 6.06, 20.619], [3.343, 9.412, 19.406], [8.306, 6.344, 16.605], [5.428, 5.593, 19.547], [2.774, 7.471, 22.866], [6.278, 7.461, 19.196], [5.168, 5.718, 24.876], [7.873, 0.289, 19.062], [7.978, 5.722, 24.83], [3.514, 6.143, 19.7], [5.524, 2.227, 19.614], [0.244, 3.971, 23.064], [1.575, 9.182, 21.282], [0.245, 7.471, 23.063], [10.422, 9.221, 24.876], [9.274, 7.47, 24.456], [8.674, 8.018, 18.648], [9.644, 8.155, 15.154], [1.128, 0.382, 17.248], [1.408, 5.718, 21.294], [0.467, 3.896, 16.348], [4.022, 3.968, 24.454], [8.024, 0.47, 22.872], [4.037, 1.179, 20.402], [7.98, 2.222, 24.831], [8.025, 7.469, 22.872], [2.355, 5.969, 18.026], [0.464, 2.156, 17.185], [6.611, 2.221, 23.356], [7.015, 9.326, 21.193], [4.467, 3.828, 20.329], [7.329, 9.42, 16.284], [2.773, 0.471, 22.868], [5.496, 0.471, 23.064], [9.276, 0.469, 24.455], [0.245, 0.47, 23.06], [1.359, 5.722, 23.35], [7.84, 7.493, 20.679], [5.17, 2.22, 24.881], [6.612, 9.22, 23.354], [10.004, 7.573, 17.164], [5.498, 7.47, 23.063], [9.274, 3.97, 24.458], [7.979, 9.223, 24.829], [0.458, 7.428, 20.691], [2.771, 3.971, 22.87], [10.421, 5.721, 24.879], [4.071, 3.813, 16.989], [6.768, 1.943, 16.412], [1.723, 2.238, 21.207], [4.62, 5.114, 17.603], [1.664, 4.333, 18.888], [9.851, 0.969, 14.613], [1.804, 8.798, 16.552], [3.632, 8.877, 14.779], [0.977, 7.39, 18.78], [4.85, 0.36, 13.516], [6.309, 2.988, 15.505], [4.011, 9.988, 18.189], [9.441, 4.635, 15.045], [8.476, 4.891, 16.195], [0.908, 2.984, 14.571], [2.356, 0.385, 20.681], [1.15, 0.443, 19.29], [4.348, 2.671, 17.911], [3.213, 6.797, 16.176], [4.797, 3.484, 15.631], [3.181, 0.468, 17.412], [6.248, 2.616, 14.001], [4.293, 8.772, 17.167], [3.157, 8.284, 16.11], [8.864, 9.773, 15.279], [8.109, 9.837, 13.526], [0.784, 1.496, 14.32], [1.727, 0.651, 15.154]]}, "structure_after_r2SCAN": {"cell_angstrom": [10.5, 10.5, 30.0], "elements": "O O O O O O O O O Si O O Si Si O Si Si Si O O O O O O O Si O O O O O Si O O O O O O O O O O Si Si Si O Si O O O Si O O O Si Si O O Si Si Si O Si O Si Si O O Si O Si Si O Hf O O O O O O O Hf Hf O O O Hf Hf O Hf O O O Hf Hf O Hf O O O Hf O O O O O O Hf O O O O Hf O O Hf O Hf Hf O O O O Hf O Hf O O O O O Hf O Hf Hf O Hf Hf O Hf O Hf O O P O O O O O O O O O P P O P O Nb O O O O O O O P Nb O P O", "tags": "1001000100101011101011011101100011011110001100100000001011101111101100002221211212211121211222111111121212112122211111221221121112222212212221221111111111111111111111111111", "positions_angstrom": [[2.548, 2.726, 10.061], [7.977, 2.748, 6.746], [0.426, 9.484, 7.329], [2.698, 9.896, 12.55], [2.584, 2.646, 5.619], [4.185, 0.449, 6.08], [9.515, 9.741, 5.142], [1.538, 5.719, 9.654], [2.039, 4.202, 7.645], [7.746, 1.691, 7.942], [0.078, 9.716, 12.263], [6.371, 1.012, 7.485], [2.569, 1.257, 9.377], [0.568, 9.525, 5.702], [2.668, 4.464, 16.688], [5.287, 5.196, 9.623], [1.669, 6.066, 11.209], [9.56, 9.828, 8.116], [6.393, 10.226, 10.138], [1.297, 8.131, 5.205], [8.656, 6.31, 9.884], [4.086, 0.718, 9.529], [8.597, 4.931, 5.505], [8.539, 8.272, 11.619], [7.503, 2.109, 9.482], [3.269, 3.534, 11.275], [0.085, 3.268, 6.117], [7.105, 4.697, 15.402], [5.485, 6.503, 10.631], [8.351, 9.051, 7.361], [9.152, 0.88, 7.946], [5.559, 10.349, 6.738], [3.819, 2.592, 12.489], [2.948, 6.978, 11.579], [2.138, 6.81, 7.38], [1.569, 0.393, 10.359], [9.76, 8.856, 9.472], [6.258, 1.818, 11.723], [0.276, 6.914, 11.354], [9.245, 4.48, 8.089], [2.243, 1.184, 7.771], [7.773, 6.522, 7.456], [9.489, 7.57, 10.509], [4.044, 9.586, 13.38], [9.147, 3.828, 6.58], [1.614, 5.299, 5.322], [5.225, 1.917, 12.934], [8.038, 7.598, 5.119], [1.598, 0.23, 5.369], [6.657, 4.666, 8.716], [1.607, 3.85, 6.127], [4.051, 5.562, 8.639], [10.165, 6.702, 6.485], [6.602, 9.758, 5.598], [7.172, 1.051, 10.666], [1.216, 6.734, 6.045], [1.113, 1.496, 12.806], [4.86, 8.376, 12.643], [4.973, 9.874, 9.46], [2.69, 1.112, 6.202], [4.418, 7.575, 11.283], [2.169, 4.617, 11.838], [8.948, 9.729, 12.186], [4.166, 8.712, 10.184], [1.376, 10.611, 11.957], [8.066, 5.465, 8.636], [4.673, 4.087, 10.634], [8.565, 0.501, 11.247], [8.619, 6.443, 6.083], [5.19, 9.317, 7.97], [2.451, 5.576, 8.393], [8.099, 9.102, 5.749], [5.386, 4.35, 23.243], [3.917, 7.851, 24.63], [2.621, 2.604, 25.005], [9.958, 10.102, 17.083], [5.063, 9.6, 25.056], [6.607, 6.124, 21.372], [9.417, 9.264, 21.063], [7.916, 4.352, 23.053], [6.77, 4.312, 19.422], [6.503, 6.1, 23.534], [1.252, 2.603, 23.53], [6.69, 2.604, 21.376], [9.017, 4.235, 17.098], [5.383, 0.431, 18.63], [1.254, 9.602, 23.528], [7.024, 9.561, 18.338], [10.314, 2.6, 25.057], [8.51, 0.628, 21.042], [0.594, 6.198, 16.944], [2.622, 9.605, 25.003], [2.62, 6.106, 25.004], [3.916, 0.85, 24.633], [2.428, 4.479, 20.864], [9.187, 2.605, 20.887], [8.129, 4.209, 20.942], [9.23, 6.454, 20.796], [3.279, 9.797, 19.517], [8.264, 6.594, 16.645], [5.373, 5.962, 19.702], [2.666, 7.852, 23.046], [6.221, 7.819, 19.349], [5.061, 6.1, 25.056], [7.863, 0.585, 19.201], [7.871, 6.103, 25.01], [3.457, 6.503, 19.857], [5.449, 2.6, 19.784], [0.136, 4.353, 23.244], [1.47, 9.583, 21.432], [0.137, 7.853, 23.243], [10.315, 9.602, 25.056], [9.167, 7.852, 24.636], [8.605, 8.346, 18.738], [9.65, 8.42, 15.299], [1.117, 0.732, 17.339], [1.328, 6.096, 21.458], [0.487, 4.218, 16.27], [3.915, 4.35, 24.634], [7.917, 0.852, 23.051], [3.95, 1.558, 20.559], [7.873, 2.604, 25.011], [7.918, 7.851, 23.052], [2.28, 6.286, 18.207], [0.514, 2.52, 17.171], [6.504, 2.602, 23.536], [6.916, 9.706, 21.363], [4.401, 4.192, 20.479], [7.322, 9.767, 16.389], [2.666, 0.852, 23.047], [5.388, 0.852, 23.244], [9.169, 0.851, 24.634], [0.138, 0.852, 23.24], [1.252, 6.104, 23.53], [7.744, 7.873, 20.861], [5.063, 2.601, 25.06], [6.504, 9.602, 23.533], [9.926, 7.844, 17.294], [5.39, 7.851, 23.242], [9.166, 4.351, 24.637], [7.872, 9.604, 25.008], [0.384, 7.801, 20.846], [2.664, 4.352, 23.049], [10.314, 6.102, 25.058], [4.113, 4.186, 17.09], [6.787, 2.307, 16.32], [1.638, 2.608, 21.374], [4.639, 5.466, 17.751], [1.661, 4.641, 19.069], [9.843, 1.215, 14.64], [1.853, 9.173, 16.668], [3.685, 9.058, 14.88], [0.892, 7.707, 18.924], [4.918, 0.444, 13.536], [6.286, 3.343, 15.43], [3.979, 10.387, 18.327], [9.539, 5.144, 14.939], [8.501, 5.216, 16.048], [0.884, 3.231, 14.51], [2.261, 0.777, 20.82], [1.106, 0.84, 19.386], [4.44, 3.025, 17.978], [3.225, 7.132, 16.424], [4.829, 3.937, 15.704], [3.166, 0.874, 17.54], [6.064, 2.902, 13.956], [4.323, 9.19, 17.282], [3.193, 8.615, 16.27], [8.866, 10.045, 15.378], [8.187, 9.939, 13.583], [0.779, 1.724, 14.338], [1.728, 0.933, 15.21]]}, "notes_on_the_results": {"note": "This is one small cell. Its step scatters from cell to cell by 0.6 to 1.2 V, depending on the layer, so only the mean of many is a prediction. A state's shares are as the DFT code divides it among the atoms, and another division would give other shares. In 30 of the 114 cells in the mean, cutting 3 bonds or fewer would part the two films. The other 84 have a mean shift of −0.62 ± 0.10 V."}, "run_times": ["melt and quench of 2 cells with the learned potential PET-MAD, 64 runs (172 atoms): 2,128 to 6,033 s each on 4 vCPUs (AMD EPYC, Intel Xeon).", "r²SCAN relaxation, 127 runs (172 atoms): 105 to 955 s each on 16 vCPUs (AMD EPYC, Intel Xeon).", "HSE06 single point, 3 runs (172 atoms): 422 to 523 s each on 16 vCPUs (AMD EPYC, Intel Xeon)."]}